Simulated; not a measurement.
{"formula": "TlHBr2", "space_group": "I4/mcm", "property": "relaxed structure and formation energy", "method": {"name": "r²SCAN+rVV10", "program": "our DFT code"}, "notes": ["A learned potential took the relaxation's first steps, and DFT finished it. No distortion of lower symmetry was looked for, except any that an order of spins or orbitals brings, so the crystal may be unstable against one.", "The values with spin–orbit coupling rest on a further run, with no atom moved. All the others leave it out. In our tests on six compounds, our DFT code and VASP differed by 0.01 eV per atom on average in the coupling's effect on the formation energy.", "The hull is built from a list of measured and predicted phases of these elements, in the same method. Most of those were relaxed by a learned potential and then loosely by DFT, which in a few left the potential's cell as it was.", "Without spin–orbit coupling, which lowers free atoms of Tl, Pb, Bi and Po, the cohesive energy is too high.", "The formation energy leaves out zero-point energy, which matters with so much hydrogen.", "The formation energy is relative to hcp Tl, H₂ molecules and solid Br₂.", "Our list of phases has no other structure of this formula, so none was compared.", "Without spin–orbit coupling, the gap in r²SCAN+rVV10 of a halide of Tl or Pb is typically about 10% too narrow.", "With spin–orbit coupling a gap in r²SCAN+rVV10 is usually too narrow, so it needn't be nearer the real one than the gap without."], "structure": {"cell": {"a": 7.434, "c": 7.763}, "sites": [["Tl", "4a", 0, 0, 0.25], ["H", "4d", 0, 0.5, 0], ["Br", "8h", 0.1617, 0.6617, 0]], "relaxed_in": "r²SCAN+rVV10", "before_relaxation": {"source": "a calculated one, made by putting other elements into a structure from the Materials Project or the Crystallography Open Database and relaxing it with the learned potential PET-OMat", "space_group": "I4/mcm", "cell": {"a": 7.523, "c": 8.405}, "sites": [["Tl", "4a", 0, 0, 0.25], ["H", "4d", 0, 0.5, 0], ["Br", "8h", 0.161, 0.661, 0]]}}, "values": {"formation_energy_eV_per_atom": -0.617, "energy_above_hull_meV_per_atom": 0, "cohesive_energy_eV_per_atom": 2.53, "band_gap_eV": 2.41, "gap_is_direct": true, "least_direct_gap_eV": 2.41, "density_g_per_cm3": 5.65, "volume_Å3_per_atom": 26.81, "magnetic_order": "none", "formation_energy_with_spin_orbit_eV_per_atom": -0.571, "band_gap_with_spin_orbit_eV": 2.15, "least_direct_gap_with_spin_orbit_eV": 2.15, "dimensions_of_bonding": 3, "is_polar": false, "nearest_neighbours_Å": {"H–Br": 1.7, "Tl–Br": 3.4}, "neighbours": {"Tl": "8 Br at 3.40 Å [TlBr₈ square antiprism]", "H": "2 Br at 1.70 Å (180° apart)", "Br": "1 H at 1.70 Å and 4 Tl at 3.40 Å"}, "shortest_distances_of_other_pairs_Å": {"Tl–Tl": 3.88}, "lowest_mixture_of_other_formulas": [{"formula": "HBr", "space_group": "Cmc2_1", "share_of_atoms": 0.5, "formation_energy_eV_per_atom": -0.264, "structure_is_from": "the Materials Project"}, {"formula": "TlBr", "space_group": "Pm-3m", "share_of_atoms": 0.5, "formation_energy_eV_per_atom": -0.954, "structure_is_from": "the Materials Project"}], "energy_above_that_mixture_meV_per_atom": -8}, "notes_on_the_results": {"notes": ["Through its 8 Br, Tl shares faces with 2 Tl, edges with 4 Tl, and corners with 8 Tl.", "The relaxed crystal is itself among the listed phases, one from Alexandria.", "No moments survive from a start with parallel spins.", "The band gap is direct, at the zone-boundary point k = (0, 0, 1). Here k is in the reciprocal axes of the conventional cell."], "on_the_method": {"known_error": "On compounds with a large volume per atom in our tests, it missed measured formation enthalpies by 0.06 eV per atom and volumes by 1.7% on average. Its competing phases and elements may have used any of our builds. Put on one zero, their energies agreed within 0.13 meV per atom in nine of ten, but about one magnetic run in fifty ended in another state."}}, "run_times": {"relaxation_and_ground_state": ["The learned potential PET-MAD, first guess at the structure, which DFT may not use (8 atoms): 12 s on 4 vCPUs (AMD EPYC).", "Our DFT code, r²SCAN+rVV10 single point, 2 runs (8 atoms): 5 s (3×3×3 k-mesh) and 7 s (45 k-points, spin-polarised) on 4 vCPUs.", "Our DFT code, r²SCAN+rVV10 relaxation (8 atoms, 45 k-points, 6 steps): 8 s on 4 vCPUs (AMD EPYC).", "Our DFT code, r²SCAN+rVV10 relaxation (8 atoms, 192 k-points, 3 steps): 3 s on 16 vCPUs (AMD EPYC).", "Our DFT code, r²SCAN+rVV10 single point with band energies, 2 runs (8 atoms, 45 k-points): 3 s (bands at 3 k-points) and 5 s (bands at 36 k-points) on 4 vCPUs (AMD EPYC).", "Our DFT code, r²SCAN+rVV10+SOC single point with band energies (8 atoms, 3×3×3 k-mesh, bands at 8 k-points): 5 s on 4 vCPUs (AMD EPYC).", "Our DFT code, r²SCAN+rVV10+SOC single point with band energies (8 atoms, 3×3×3 k-mesh, with a search for the band edges over many further k-points): 6 s on 16 vCPUs (Intel Xeon).", "Together these used 5.4 vCPU-minutes."]}}